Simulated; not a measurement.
{"formula": "Li2CuRhF8", "space_group": "Cmmm", "property": "magnetic ground state among collinear orders", "method": {"name": "r²SCAN", "program": "dft", "known_error": "On oxides and halides that come out as metals without a U in our tests, it told rightly whether a magnet has a net moment or is an antiferromagnet in 25 of 44, and gave moments to 32 of 38 that have no magnetic order. Its competing phases and elements may have used any of our builds. Put on one zero, their energies agreed within 0.13 meV per atom in nine of ten, but about one magnetic run in fifty ended in another state."}, "notes": ["The moments are spins alone, and a site's is that within a sphere whose radius is about 0.4 of its atom's shortest bond. That holds only a third to three quarters of a 4d or 5d ion's spin.", "A label such as F1 counts that element's sites, in the structure's order.", "Without a U, r²SCAN can turn an insulating oxide or halide with moments into a metal.", "r²SCAN can give a metal moments that are too large, or that the real one lacks, and can choose the wrong order."], "caution": "Some of these results are doubtful; see the notes after them.", "structure": {"cell": {"a": 6.302, "b": 6.635, "c": 6.256}, "sites": [["Li", "4k", 0, 0, 0.2323], ["Cu", "2b", 0.5, 0, 0], ["Rh", "2c", 0.5, 0, 0.5], ["F", "4g", 0.2072, 0, 0], ["F", "4h", 0.1993, 0, 0.5], ["F", "8n", 0, 0.307, 0.267]], "relaxed_in": "r²SCAN", "starting_structure": "a calculated one from the Alexandria database"}, "values": {"magnetic_order": "ferromagnetic", "kind_of_order_is_decided_in_this_method": false, "net_moment_μB_per_formula_unit": 2.0, "magnetisation_T": 0.18, "site_moments_μB": {"Cu": 0.84, "Rh": 0.49, "F1": 0.07, "F2": 0.08, "F3": 0.05}, "spin_polarisation_at_fermi_level_percent": -100, "whole_band_gap_of_the_insulating_spin_eV": 2.56, "list_of_orders": [{"order": "parallel spins", "energy_meV_per_magnetic_atom": 0}, {"order": "spins opposed in none of the Cu–Rh pairs at 3.13 Å and half of the Cu–Cu pairs at 4.58 Å", "energy_meV_per_magnetic_atom": 2.2}, {"order": "spins opposed in all of the Cu–Rh pairs at 3.13 Å and all of the Cu–Cu pairs at 4.58 Å", "energy_meV_per_magnetic_atom": 4.0}, {"order": "Cu opposed to Rh (spins opposed in all of the Cu–Rh pairs at 3.13 Å and none of the Cu–Cu pairs at 4.58 Å)", "energy_meV_per_magnetic_atom": 11.9}]}, "ground_state": {"method": "r²SCAN", "program": "dft", "energy_above_hull_meV_per_atom": 22}, "notes_on_the_results": {"notes": ["By their coarse meshes of k-points, the list's energies can be several meV off.", "The polarisation is averaged over about 0.1 eV, and is negative since it favours the minority spin.", "The magnetic order is undecided, since the lowest states are too close to rank with confidence. One of them has opposed spins and no net moment, and the values are for another.", "This is the lowest state found from ten collinear starts. The list's distances and energies, per Cu or Rh atom, are from rougher runs with fewer k-points, on the structure relaxed from parallel spins. With the full k-points, and relaxed only where that promised a gain, the best other state lies 2.2 meV per Cu or Rh atom higher. The list leaves out further states, from +4.0 up.", "The ground state's Fermi level lies about 0.2 eV below a gap of about 1.3 eV, with 1 hole between them for every 12 atoms. It is a half-metal, with its gap in the majority spin.", "The ground state leaves out spin–orbit coupling, which is strong on Rh, and can change or remove the moments, and with them the order and any gap."]}}